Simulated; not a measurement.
{"formula": "Co23B6", "space_group": "Fm-3m", "property": "shifts of the vibrations at Γ with pressure", "method": {"name": "harmonic modes at Γ, from force constants by displacements in r²SCAN, in cells with 2% less and more volume, with the shape and atoms relaxed, in the same magnetic order", "program": "The DFT code, with our own scripts for the modes and their slopes", "known_error": "In our only test on a metal, Sb, the slope was nearly twice the measured one, while in 14 insulators without moments, half of 62 measured slopes, all under 10 cm⁻¹ per GPa, were met within 0.4."}, "notes": ["A Grüneisen parameter is −d ln ν/d ln V, and a slope is that times the frequency over the bulk modulus, both at zero pressure and 0 K.", "In our tests, two codes' Grüneisen parameters differed by up to 0.15 for lines above 170 cm⁻¹, and mostly by up to 0.4 for those from 90 to 150, and none under 90 was compared. For a line near 90 cm⁻¹ that pressure softens fast, they were −5.9 and −4.4.", "The k-points can move a metal's low modes far: in our tests a denser mesh raised one by half in one metal, and made a large imaginary one real in another.", "The remaining notes are on the crystal's structure and ground state.", "r²SCAN puts the magnetic metals Cr, Fe and Co too low in energy beside many of their compounds, so one that has been made can seem unstable, most of all where that element is among its competing phases.", "r²SCAN can give a metal moments that are too large, or that the real one lacks, and can choose the wrong order."], "caution": "Some of these results are doubtful; see the notes after them.", "values": {"highest_mode_slope_cm-1_per_GPa": 4.3, "highest_mode_gruneisen_parameter": 1.73, "least_gruneisen_parameter_of_modes_from_50_cm-1": 0.26, "modes": [{"frequency_cm-1": 104, "symmetry": "T1u", "allowed_in": "infrared", "gruneisen_parameter": 2.9, "slope_cm-1_per_GPa": 1.3, "kinetic_energy_and_motion": "Co 98%"}, {"frequency_cm-1": 117, "symmetry": "T2g", "allowed_in": "Raman", "gruneisen_parameter": 1.7, "slope_cm-1_per_GPa": 0.8, "kinetic_energy_and_motion": "Co 100%"}, {"frequency_cm-1": 126, "symmetry": "T1g", "allowed_in": "neither Raman nor infrared", "gruneisen_parameter": 2.6, "slope_cm-1_per_GPa": 1.4, "kinetic_energy_and_motion": "Co 99%"}, {"frequency_cm-1": 133, "symmetry": "Eu", "allowed_in": "neither Raman nor infrared", "gruneisen_parameter": 1.9, "slope_cm-1_per_GPa": 1.1, "kinetic_energy_and_motion": "Co 100%"}, {"frequency_cm-1": 156, "symmetry": "T1u", "allowed_in": "infrared", "gruneisen_parameter": 2.0, "slope_cm-1_per_GPa": 1.3, "kinetic_energy_and_motion": "Co 97%"}, {"frequency_cm-1": 168, "symmetry": "T2u", "allowed_in": "neither Raman nor infrared", "gruneisen_parameter": 1.7, "slope_cm-1_per_GPa": 1.2, "kinetic_energy_and_motion": "Co 100%"}, {"frequency_cm-1": 181, "symmetry": "Eg", "allowed_in": "Raman", "gruneisen_parameter": 0.26, "slope_cm-1_per_GPa": 0.2, "kinetic_energy_and_motion": "Co 90%"}, {"frequency_cm-1": 184, "symmetry": "A2u", "allowed_in": "neither Raman nor infrared", "gruneisen_parameter": 2.11, "slope_cm-1_per_GPa": 1.6, "kinetic_energy_and_motion": "Co 100%"}, {"frequency_cm-1": 185, "symmetry": "T2g", "allowed_in": "Raman", "gruneisen_parameter": 2.01, "slope_cm-1_per_GPa": 1.6, "kinetic_energy_and_motion": "Co 100%"}, {"frequency_cm-1": 195, "symmetry": "T1g", "allowed_in": "neither Raman nor infrared", "gruneisen_parameter": 1.84, "slope_cm-1_per_GPa": 1.5, "kinetic_energy_and_motion": "Co 96%"}, {"frequency_cm-1": 196, "symmetry": "T1u", "allowed_in": "infrared", "gruneisen_parameter": 2.34, "slope_cm-1_per_GPa": 1.9, "kinetic_energy_and_motion": "Co 98%"}, {"frequency_cm-1": 218, "symmetry": "T2u", "allowed_in": "neither Raman nor infrared", "gruneisen_parameter": 2.07, "slope_cm-1_per_GPa": 1.9, "kinetic_energy_and_motion": "Co 100%"}, {"frequency_cm-1": 219, "symmetry": "T1g", "allowed_in": "neither Raman nor infrared", "gruneisen_parameter": 1.92, "slope_cm-1_per_GPa": 1.8, "kinetic_energy_and_motion": "Co 96%"}, {"frequency_cm-1": 223, "symmetry": "A2g", "allowed_in": "neither Raman nor infrared", "gruneisen_parameter": 2.0, "slope_cm-1_per_GPa": 1.9, "kinetic_energy_and_motion": "Co 100%"}, {"frequency_cm-1": 235, "symmetry": "A2u", "allowed_in": "neither Raman nor infrared", "gruneisen_parameter": 2.66, "slope_cm-1_per_GPa": 2.6, "kinetic_energy_and_motion": "Co 100%"}, {"frequency_cm-1": 237, "symmetry": "Eu", "allowed_in": "neither Raman nor infrared", "gruneisen_parameter": 2.4, "slope_cm-1_per_GPa": 2.4, "kinetic_energy_and_motion": "Co 100%"}, {"frequency_cm-1": 241, "symmetry": "T2g", "allowed_in": "Raman", "gruneisen_parameter": 2.22, "slope_cm-1_per_GPa": 2.3, "kinetic_energy_and_motion": "Co 99%"}, {"frequency_cm-1": 242, "symmetry": "A1g", "allowed_in": "Raman", "gruneisen_parameter": 2.18, "slope_cm-1_per_GPa": 2.2, "kinetic_energy_and_motion": "Co 96%"}, {"frequency_cm-1": 245, "symmetry": "T1u", "allowed_in": "infrared", "gruneisen_parameter": 2.32, "slope_cm-1_per_GPa": 2.4, "kinetic_energy_and_motion": "Co 97%"}, {"frequency_cm-1": 267, "symmetry": "T2g", "allowed_in": "Raman", "gruneisen_parameter": 2.11, "slope_cm-1_per_GPa": 2.4, "kinetic_energy_and_motion": "Co 99%"}, {"frequency_cm-1": 267, "symmetry": "T2u", "allowed_in": "neither Raman nor infrared", "gruneisen_parameter": 1.89, "slope_cm-1_per_GPa": 2.1, "kinetic_energy_and_motion": "Co 93%"}, {"frequency_cm-1": 270, "symmetry": "T1u", "allowed_in": "infrared", "gruneisen_parameter": 1.98, "slope_cm-1_per_GPa": 2.3, "kinetic_energy_and_motion": "Co 99%"}, {"frequency_cm-1": 275, "symmetry": "Eg", "allowed_in": "Raman", "gruneisen_parameter": 1.4, "slope_cm-1_per_GPa": 1.6, "kinetic_energy_and_motion": "Co 97%"}, {"frequency_cm-1": 280, "symmetry": "A1g", "allowed_in": "Raman", "gruneisen_parameter": 1.91, "slope_cm-1_per_GPa": 2.3, "kinetic_energy_and_motion": "Co 99%"}, {"frequency_cm-1": 290, "symmetry": "T2g", "allowed_in": "Raman", "gruneisen_parameter": 2.11, "slope_cm-1_per_GPa": 2.6, "kinetic_energy_and_motion": "Co 99%"}, {"frequency_cm-1": 292, "symmetry": "T1u", "allowed_in": "infrared", "gruneisen_parameter": 2.06, "slope_cm-1_per_GPa": 2.6, "kinetic_energy_and_motion": "Co 99%"}, {"frequency_cm-1": 308, "symmetry": "Eg", "allowed_in": "Raman", "gruneisen_parameter": 1.89, "slope_cm-1_per_GPa": 2.5, "kinetic_energy_and_motion": "Co 100%"}, {"frequency_cm-1": 452, "symmetry": "T1u", "allowed_in": "infrared", "gruneisen_parameter": 2.5, "slope_cm-1_per_GPa": 4.8, "kinetic_energy_and_motion": "B 92%; stretches Co–B"}, {"frequency_cm-1": 476, "symmetry": "A1g", "allowed_in": "Raman", "gruneisen_parameter": 1.95, "slope_cm-1_per_GPa": 4.0, "kinetic_energy_and_motion": "B 96%; stretches Co–B"}, {"frequency_cm-1": 484, "symmetry": "Eg", "allowed_in": "Raman", "gruneisen_parameter": 1.81, "slope_cm-1_per_GPa": 3.7, "kinetic_energy_and_motion": "B 87%; stretches Co–B"}, {"frequency_cm-1": 551, "symmetry": "T2g", "allowed_in": "Raman", "gruneisen_parameter": 1.99, "slope_cm-1_per_GPa": 4.7, "kinetic_energy_and_motion": "B 97%; stretches Co–B"}, {"frequency_cm-1": 566, "symmetry": "T1u", "allowed_in": "infrared", "gruneisen_parameter": 1.81, "slope_cm-1_per_GPa": 4.3, "kinetic_energy_and_motion": "B 92%; stretches Co–B"}, {"frequency_cm-1": 573, "symmetry": "T1g", "allowed_in": "neither Raman nor infrared", "gruneisen_parameter": 1.64, "slope_cm-1_per_GPa": 4.0, "kinetic_energy_and_motion": "B 91%; stretches Co–B"}, {"frequency_cm-1": 583, "symmetry": "T2u", "allowed_in": "neither Raman nor infrared", "gruneisen_parameter": 1.73, "slope_cm-1_per_GPa": 4.3, "kinetic_energy_and_motion": "B 92%; stretches Co–B"}], "bulk_modulus_GPa": 235}, "structure": {"cell": {"a": 10.373}, "sites": [["Co", "4a", 0, 0, 0], ["Co", "8c", 0.25, 0.25, 0.25], ["Co", "32f", 0.3798, 0.3798, 0.3798], ["Co", "48h", 0, 0.1706, 0.1706], ["B", "24e", 0.2759, 0, 0]], "relaxed_in": "r²SCAN", "starting_structure": "a measured one from the Crystallography Open Database"}, "ground_state": {"method": "r²SCAN", "program": "dft", "energy_above_hull_meV_per_atom": 34, "magnetic_order": "ferromagnetic"}, "notes_on_the_results": {"notes": ["If it's really a metal, free electrons largely hide the infrared lines.", "A separate calculation of its harmonic spectrum, by frozen waves, found no imaginary mode at its own wavevectors."]}, "run_times": {"this_property": ["r²SCAN relaxation in a fixed cell, 3 runs (29 atoms, 7×7×7 k-mesh, spin-polarised): from 44 s (4 steps) to 54 s (3 steps) on 16 vCPUs (AMD EPYC), summing to 2.4 min.", "r²SCAN finite-difference Γ-point phonons with their ground state, 3 runs (29 atoms, 7×7×7 k-mesh, spin-polarised): 37 to 74 min each on 16 vCPUs, summing to 2.5 h.", "Together these used 41 vCPU-hours."]}}